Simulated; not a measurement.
{"formula": "Tl2NiIrO6", "space_group": "C2/m", "property": "relaxed structure and formation energy", "method": {"name": "r²SCAN+U (U = 2.4 eV on Ni)", "program": "The DFT code, and the DFT code for spin–orbit coupling, in r²SCAN's locally collinear form", "known_error": "On oxides and halides with a U in our tests, it missed measured formation enthalpies by 0.03 eV per atom and volumes by 1% on average. Its competing phases and elements may have used any of our builds. Put on one zero, their energies agreed within 0.13 meV per atom in nine of ten, but about one magnetic run in fifty ended in another state."}, "notes": ["A learned potential took the relaxation's first steps, and DFT finished it. No distortion of lower symmetry was looked for, except any that an order of spins or orbitals brings, so the crystal may be unstable against one.", "The hull is built from a list of measured and predicted phases of these elements, in the same method. Most of those were relaxed by a learned potential and then loosely by DFT, which in a few left the potential's cell as it was.", "The energies of the metals with a U, and of O₂, F₂ and Cl₂, each have a shift that is fitted to measured formation enthalpies.", "The states at the Fermi level are averaged over about 0.1 eV.", "A label such as O1 counts that element's sites, in the structure's order.", "The formation energy is relative to hcp Tl, Ni's fitted energy, fcc Ir and O₂'s fitted energy.", "Our list of phases has no other structure of this formula, so none was compared.", "A non-collinear magnetic order, of which none was calculated, may be lower.", "The magnetic orders were compared without spin–orbit coupling, which is strong on Ir, and can change which is lowest.", "r²SCAN+U can choose the wrong magnetic order, or give one to a crystal that really has none."], "caution": "Some of these results are doubtful; see the notes after them.", "values": {"formation_energy_eV_per_atom": -0.942, "energy_above_hull_meV_per_atom": 83, "band_gap_eV": 0.0, "states_at_fermi_level_per_eV_per_atom": 0.1, "unenhanced_sommerfeld_coefficient_mJ_per_K2_per_mol_of_atoms": 0.24, "density_g_per_cm3": 10.61, "volume_Å3_per_atom": 11.83, "magnetic_order": "antiferromagnetic", "kind_of_order_is_decided_in_this_method": false, "net_moment_μB_per_formula_unit": 0.0, "formation_energy_with_spin_orbit_eV_per_atom": -0.933, "band_gap_with_spin_orbit_eV": 0.0, "states_at_fermi_level_with_spin_orbit_per_eV_per_atom": null, "dimensions_of_bonding": 3, "is_polar": false, "nearest_neighbours_Å": {"Ir–O": 1.97, "Ni–O": 2.04, "Tl–O": 2.18}, "neighbours": {"Tl": "7 O (5 at 2.18 to 2.34 and 2 at 2.87 Å) [distorted TlO₅ square pyramid; 2 more O at 3.17 Å]", "Ni": "6 O (4 at 2.04 and 2 at 2.19 Å) [NiO₆ octahedron, angles 87 to 93°]", "Ir": "6 O (2 at 1.97 and 4 at 1.98 Å) [IrO₆ octahedron, angles 86 to 94°]", "O1": "1 Ir at 1.97 Å, 3 Tl (1 at 2.18 and 2 at 2.87 Å) and 1 Ni at 2.19 Å", "O2": "1 Ir at 1.98 Å, 1 Ni at 2.04 Å (Ir–O–Ni 149°) and 2 Tl at 2.33 and 2.34 Å"}, "shortest_distances_of_other_pairs_Å": {"Tl–Ni": 3.24, "Tl–Ir": 3.27, "Tl–Tl": 3.7, "Ni–Ir": 3.87}, "lowest_mixture_of_other_formulas": [{"formula": "Tl2Ir2O7", "space_group": "Fd-3m", "share_of_atoms": 0.55, "formation_energy_eV_per_atom": -1.019, "structure_is_from": "Alexandria"}, {"formula": "Tl2O3", "space_group": "Ia-3", "share_of_atoms": 0.25, "formation_energy_eV_per_atom": -0.872, "structure_is_from": "the Materials Project"}, {"formula": "NiO", "space_group": "Fm-3m", "share_of_atoms": 0.2, "formation_energy_eV_per_atom": -1.234, "structure_is_from": "the Materials Project"}], "energy_above_that_mixture_meV_per_atom": 83}, "structure": {"cell": {"a": 9.465, "b": 5.506, "c": 5.453, "beta": 123.67}, "sites": [["Tl", "4i", 0.2556, 0, 0.7795], ["Ni", "2a", 0, 0, 0], ["Ir", "2d", 0, 0.5, 0.5], ["O", "4i", 0.2625, 0, 0.3872], ["O", "8j", 0.0691, 0.2548, 0.8138]], "relaxed_in": "r²SCAN+U (U = 2.4 eV on Ni)", "before_relaxation": {"source": "a calculated one from the Alexandria database", "space_group": "C2/m", "cell": {"a": 9.658, "b": 5.55, "c": 5.515, "beta": 123.48}, "sites": [["Tl", "4i", 0.2553, 0, 0.7782], ["Ni", "2a", 0, 0, 0], ["Ir", "2d", 0, 0.5, 0.5], ["O", "4i", 0.2639, 0, 0.3841], ["O", "8j", 0.0672, 0.2548, 0.8097]]}}, "notes_on_the_results": {"notes": ["The values with spin–orbit coupling rest on a further run, with no atom moved and the spins started along c. All the others leave it out. The states vary steeply with energy near the Fermi level, so their average can be far from the density at that level itself.", "Through its 7 O, Tl shares edges with 4 Tl, 3 Ni and 3 Ir, and corners with 2 Tl, 1 Ni and 1 Ir. Through its 6 O, Ni shares edges with 6 Tl, and corners with 2 Tl and 6 Ir. Through its 6 O, Ir shares edges with 6 Tl, and corners with 2 Tl and 6 Ni.", "The magnetic order is undecided, since the lowest states are too close to rank with confidence.", "Occupations of the d shells' natural orbitals, out of 1 for each spin, with U = 2.4 eV on Ni: Ni, majority 1.00 × 3, 0.99, 0.98 and minority 0.99 × 3, 0.15, 0.12.", "The electrons with a U may settle in several states, and this is the lowest that a search found in this cell.", "It has no gap, as the valence and conduction bands overlap, by at least 0.44 eV.", "With spin–orbit coupling it has no gap, as the valence and conduction bands overlap by at least 0.31 eV. Without it there is none, as they overlap by at least 0.44 eV. The two overlaps come from different k-points, so a change in them needn't all be the coupling's.", "The crystal comes out as a metal with its U, which suits insulators: a U favours moments, and an order of charges or orbitals that would open a gap can be missed.", "That build's U acts on slightly different orbitals, and its runs started from the ground state's moments, but not from its filling of the orbitals. Of the runs with and without the coupling, the DFT code warned, as it usually does for a metal with a U, that a state with another order of spins, orbitals or charges may be lower and have a gap.", "With spin–orbit coupling, Ir's spin density can point many ways within each atom, and r²SCAN has no unique form for that. The run with it takes the locally collinear form, which follows the spin's direction at each point. The gap and Ir's spin can depend strongly on that choice, and on the code. The projected form, which is the DFT code's default and takes only the spin along one axis, tends to give narrower gaps, and the multicollinear form wider ones. None is known to be the most accurate. We haven't tested this form's energies or densities of states against another code.", "No value is given for the states at the Fermi level with spin–orbit coupling, since the states vary too steeply with energy there for an average to describe them."]}, "run_times": {"relaxation_and_ground_state": ["The learned potential PET-OMat, first guess at the structure, which DFT may not use (10 atoms): 12 s on 4 vCPUs (AMD EPYC).", "r²SCAN+U single point, 7 runs: from 11 s (10 atoms, 6×6×6 k-mesh, light settings) to 36 s (10 atoms, 6×6×6 k-mesh, spin-polarised, light settings) on 4 vCPUs (Intel Xeon), summing to 2.1 min.", "r²SCAN+U single point, 12 runs (spin-polarised): from 9 s (20 atoms, 108 k-points, light settings) to 98 s (20 atoms, 400 k-points) on 16 vCPUs, summing to 5.7 min.", "r²SCAN+U search for the lowest filling of the orbitals, 2 runs (spin-polarised, light settings): 19 s (20 atoms, 12 k-points) and 59 s (10 atoms, 3×3×3 k-mesh) on 4 vCPUs (Intel Xeon).", "r²SCAN+U relaxation, 4 runs (spin-polarised): from 21 s (10 atoms, 7×7×7 k-mesh, 5 steps) to 77 s (20 atoms, 400 k-points, 5 steps) on 16 vCPUs (Intel Xeon), summing to 3.5 min.", "r²SCAN+U single point with band energies, 2 runs (20 atoms, 400 k-points, spin-polarised): 99 s (bands at 272 k-points) and 2.9 min (bands at 30 k-points) on 16 vCPUs (Intel Xeon).", "r²SCAN+U single point with band energies (20 atoms, 90 k-points, bands at 15 k-points, with the density of states on a finer mesh, spin-polarised): 9.1 min on 4 vCPUs (Intel Xeon).", "r²SCAN+U+SOC single point with band energies (20 atoms, 90 k-points, bands at 15 k-points, with a search for the band edges over many further k-points, with the density of states on a finer mesh): 78 min on 4 vCPUs (Intel Xeon).", "Together these used 9.7 vCPU-hours."]}}